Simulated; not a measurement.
{"formula": "Ca3Rh2Ge3O12", "space_group": "Ia-3d", "property": "refractive index and optical absorption", "method": {"name": "r²SCAN by independent particles, moved to HSE06's gap, without excitons, local fields, phonons or spin–orbit coupling", "program": "dft", "known_error": "In our tests on 54 crystals with direct gaps over 1.2 eV, it missed the refractive index measured below the gap by 3% on average, while Abbe numbers were about a quarter too high, and absorption near the edge was often only half the measured."}, "notes": ["If this gap lies between the filled and the empty d levels of Rh, excitations within that shell can absorb light far below it.", "The onsets share the error of HSE06's gap. In our tests on 13 compounds of Ru, Rh or Os without moments, to which it gave under 2.3 eV, HSE06's gap was always wider than the measured one, by 0.35 eV on average.", "The remaining notes are on the crystal's structure and ground state.", "In our tests on compounds of Rh, Ir, Pd, Pt or Au with oxygen or a halogen, the gap in r²SCAN was typically 30 to 50% narrower than HSE06's, which may itself be too wide."], "values": {"refractive_index_at_long_wavelengths": 2.0, "electronic_permittivity": 4.02, "refractive_index_at_589_nm": 2.06, "abbe_number": 25, "onset_of_direct_absorption_at_1_per_μm_eV": 3.82, "onset_above_band_gap_eV": 0.13, "onset_of_direct_absorption_at_10_per_μm_eV": 4.02, "direct_absorption_at_589_nm_per_μm": 0, "efficiency_of_an_ideal_solar_cell_0.5_μm_thick_by_direct_absorption_percent": 0.2}, "structure": {"cell": {"a": 12.36}, "sites": [["Ca", "24c", 0.125, 0, 0.25], ["Rh", "16a", 0, 0, 0], ["Ge", "24d", 0.375, 0, 0.25], ["O", "96h", 0.0338, 0.0532, 0.6536]], "relaxed_in": "r²SCAN", "starting_structure": "a calculated one from the Materials Project"}, "ground_state": {"method": "r²SCAN", "program": "dft", "energy_above_hull_meV_per_atom": 0, "magnetic_order": "none"}, "notes_on_the_results": {"notes": ["Every transition is moved up by 1.56 eV, which makes the least direct gap 3.70 eV, as in HSE06. That is also its band gap.", "The transition across r²SCAN's least direct gap, at Γ, is forbidden or nearly so: its Kane energy 2|p|²/m is under 0.01 eV. The first transition at that point whose mean Kane energy is 1 eV or more lies 2.36 eV higher.", "Up to 11 eV, the mean ε₂, smoothed by 0.1 eV, has peaks of 2.2 at 4.4 eV, 6.7 at 6.7 eV and 2.9 at 9.6 eV."]}, "run_times": {"this_property": ["HSE06 single point (80 atoms, 2×2×2 k-mesh): 32 s on 32 vCPUs (Intel Xeon).", "r²SCAN single point with independent-particle optics (80 atoms, 3×3×3 k-mesh, 669 bands, k·p interpolation between the k-points): 95 s on 16 vCPUs (Intel Xeon).", "r²SCAN single point with independent-particle optics (80 atoms, 3×3×3 k-mesh, 1 k-point for the optics, 207 empty bands): 65 s on 16 vCPUs (Intel Xeon).", "Together these used 60 vCPU-minutes."]}}